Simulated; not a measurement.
{"formula": "SiP", "space_group": "R-3m", "property": "Seebeck coefficient against doping and temperature", "of": {"carriers": "electrons"}, "method": {"name": "Boltzmann equation at a constant relaxation time, on r²SCAN's bands with spin–orbit coupling and without rVV10", "program": "The DFT code and BoltzTraP2 26.3.1", "known_error": "In our tests on 18 doped crystals with gaps under 1 eV in r²SCAN, it missed 76 measured coefficients by 24 μV/K in the median, and nine in ten by under 100."}, "notes": ["BoltzTraP2 interpolated the bands from 491 k-points that symmetry leaves distinct, and misses further points near the edges by about 2 meV.", "Each mass is that of one parabolic band with as many electrons and the same conductivity or Seebeck coefficient. Those are of the electrons alone, and count the undoped crystal's own among them.", "The values without an axis are for grains of all orientations side by side.", "While one sign of carrier conducts, the coefficient depends on how the relaxation time changes with energy, and not on its length. The second set of values has scattering in proportion to the density of states, which in doped crystals missed measurements by more, nearly always falling short, and sometimes had the wrong sign.", "Doping only moves the Fermi level in the static crystal's bands, which is crude at 10²¹ per cm³. Phonon drag and polarons are left out, and whether the crystal can be so doped or so heated isn't calculated."], "caution": "Some of these results are doubtful; see the notes after them.", "values": {"net_doping_per_cm3": [1e+18, 1e+19, 1e+20, 1e+21], "seebeck_coefficient_microvolt_per_K": {"300 K": [-554, -357, -178, -67], "600 K": [-657, -470, -279, -119], "900 K": [-251, -504, -337, -158]}, "seebeck_coefficient_with_scattering_by_density_of_states_microvolt_per_K": {"300 K": [-494, -298, -120, -38], "600 K": [-555, -396, -207, -75], "900 K": [202, -349, -265, -107]}, "seebeck_coefficient_by_axis_microvolt_per_K": {"a": {"300 K": [-562, -365, -186, -70], "600 K": [-674, -480, -288, -124], "900 K": [-506, -530, -345, -164]}, "c": {"300 K": [-536, -339, -157, -54], "600 K": [-607, -440, -250, -100], "900 K": [130, -415, -307, -136]}}, "conductivity_over_relaxation_time_1e18_per_ohm_m_s": {"300 K": [0.069, 0.69, 6.8, 68], "600 K": [0.068, 0.68, 6.7, 67], "900 K": [0.21, 0.7, 6.6, 65]}, "conductivity_over_relaxation_time_by_axis_1e18_per_ohm_m_s": {"a": {"300 K": [0.072, 0.72, 7.2, 82], "600 K": [0.076, 0.76, 7.7, 81], "900 K": [0.19, 0.8, 7.8, 80]}, "c": {"300 K": [0.064, 0.63, 5.8, 40], "600 K": [0.052, 0.51, 4.9, 39], "900 K": [0.26, 0.48, 4.3, 36]}}, "undoped_seebeck_coefficient_microvolt_per_K": {"600 K": -80, "900 K": -90}, "undoped_seebeck_coefficient_with_scattering_by_density_of_states_microvolt_per_K": {"600 K": 399, "900 K": 300}, "undoped_seebeck_coefficient_by_axis_microvolt_per_K": {"a": {"600 K": -526, "900 K": -417}, "c": {"600 K": 344, "900 K": 258}}, "undoped_conductivity_over_relaxation_time_1e18_per_ohm_m_s": {"600 K": 0.011, "900 K": 0.2}, "undoped_conductivity_over_relaxation_time_by_axis_1e18_per_ohm_m_s": {"a": {"600 K": 0.0079, "900 K": 0.16}, "c": {"600 K": 0.017, "900 K": 0.29}}, "undoped_carriers_of_each_sign_per_cm3": {"600 K": 8.1e+16, "900 K": 1.6e+18}, "fermi_level_above_the_conduction_band_bottom_eV": {"300 K": [-0.1, -0.04, 0.04, 0.19], "600 K": [-0.26, -0.14, -0.01, 0.18], "900 K": [-0.39, -0.27, -0.08, 0.15]}, "conductivity_mass_in_electron_masses": {"300 K": [0.41, 0.41, 0.42, 0.42], "600 K": [0.42, 0.42, 0.42, 0.42], "900 K": [0.42, 0.42, 0.42, 0.43]}, "seebeck_mass_in_electron_masses": {"300 K": [1.6, 1.6, 1.7, 2.3], "600 K": [1.9, 1.9, 2.0, 2.2], "900 K": [2.1, 2.1, 2.1, 2.2]}, "highest_power_factor_over_relaxation_time_1e10_W_per_m_K2_s": {"300 K": 31, "600 K": 95, "900 K": 160}, "doping_at_that_power_factor_per_cm3": {"300 K": 8e+20, "600 K": 1e+21, "900 K": 1e+21}, "seebeck_coefficient_at_that_power_factor_microvolt_per_K": {"300 K": -76, "600 K": -119, "900 K": -158}, "with_a_coefficient_of_at_least_100_microvolt_per_K": {"highest_power_factor_over_relaxation_time_1e10_W_per_m_K2_s": {"300 K": 29}, "doping_at_that_power_factor_per_cm3": {"300 K": 4e+20}, "seebeck_coefficient_at_that_power_factor_microvolt_per_K": {"300 K": -101}}, "gap_of_these_bands_eV": 0.72}, "structure": {"cell": {"a": 3.527, "c": 22.805}, "sites": [["Si", "6c", 0, 0, 0.0512], ["P", "6c", 0, 0, 0.2388]], "relaxed_in": "r²SCAN+rVV10", "starting_structure": "a calculated one from the Alexandria database"}, "ground_state": {"method": "r²SCAN+rVV10", "program": "dft", "energy_above_hull_meV_per_atom": 0, "magnetic_order": "none"}, "notes_on_the_results": {"notes": ["The undoped crystal's own electrons and holes change the coefficient by 10 μV/K or more up to 10¹⁸ per cm³ at 600 K and up to 10¹⁹ at 900 K, and the second set's often at heavier doping and lower temperature too. Those values hang on the gap, and on giving electrons and holes the same relaxation time. r²SCAN usually makes a gap too narrow. HSE06 gives these bands a gap of 1.09 eV.", "The bands have a gap of 0.72 eV, against a gap of 0.72 eV without spin–orbit coupling.", "Within 0.3 eV of their bottom, the conduction bands have minima at the zone-boundary point k = (0, 0.5, 1) (3 valleys), at the zone-boundary point k = (0, 0.5, 1) (3 valleys, 0.09 eV higher) and at the zone-boundary point k = (0.5, 0, 0.5) (3 valleys, 0.23 eV higher). Here k is in the reciprocal axes of the conventional cell. Valleys with a barrier of under 15 meV between them count as one.", "The undoped values hang on the gap, and the coefficient above all on the assumption that electrons and holes have the same relaxation time. At 600 and 900 K the two sets disagree even in its sign, so the bands alone don't settle it. At 600 K they hold only for a perfect crystal, since a real one's defects can outnumber so few carriers. At 300 K the gap is too wide for the sums to give them.", "The highest power factor is sought among the dopings of 10¹⁷ to 10²¹ per cm³ that give the coefficient the carriers' own sign, and leave the Fermi level within 0.5 eV of the gap. At 600 and 900 K it is still rising at one of those limits. At 300 K its coefficient is under 100 μV/K in size, so the carriers' own conduction of heat would leave a poor thermoelectric.", "The remaining notes are on the crystal's structure and ground state.", "At its size, the gap in r²SCAN+rVV10 is typically 20 to 40% too narrow, by our tests, and can be under half the real one."]}, "run_times": {"this_property": ["r²SCAN single point, 2 runs (4 atoms): 6 s (578 k-points) and 8 s (121 k-points) on 4 vCPUs (AMD EPYC).", "r²SCAN single point with band energies, 3 runs (4 atoms, 338 k-points): from 6 s (bands at 31 k-points) to 7 s (bands at 157 k-points) on 4 vCPUs (AMD EPYC), summing to 19 s.", "r²SCAN+SOC single point with band energies, 2 runs (4 atoms, 256 k-points): 7 s (bands at 6 k-points) and 12 s (bands at 66 k-points) on 4 vCPUs (Intel Xeon).", "r²SCAN+SOC single point with band energies, 2 runs (4 atoms, 256 k-points): 5 s (bands at 204 k-points) and 7 s (bands at 255 k-points) on 16 vCPUs.", "BoltzTraP2, band interpolation and Boltzmann transport (4 atoms, 4 bands, 491 irreducible k-points): 32 s on 4 vCPUs (AMD EPYC).", "BoltzTraP2, band interpolation and search for valleys (4 atoms, 4 bands, 491 irreducible k-points): 30 s on 4 vCPUs (AMD EPYC).", "Together these used 11 vCPU-minutes."]}}